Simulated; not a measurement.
{"formula": "C8H4Cu3IN8", "space_group": "C2/m", "property": "relaxed structure and formation energy", "method": {"name": "r²SCAN+rVV10", "program": "dft", "known_error": "On molecular and organic crystals with hydrogen in our tests, none with a Hubbard U, it put 14 formation energies 0.1 eV per atom below their measured enthalpies, and made volumes 5% too small, on average. Its competing phases and elements may have used any of our builds. Put on one zero, their energies agreed within 0.13 meV per atom in nine of ten, but about one magnetic run in fifty ended in another state."}, "notes": ["The values with spin–orbit coupling rest on a further run, with no atom moved. All the others leave it out.", "The hull is built from a list of measured and predicted phases of these elements, in the same method. Most of those were relaxed by a learned potential and then loosely by DFT, which in a few left the potential's cell as it was.", "In our tests the cohesive energies of 22 transition metals missed by 0.4 eV per atom on average, and a compound carries its elements' errors in proportion.", "An organic compound can lie far above the hull and still keep, since its bonds change only over high barriers.", "The groups are judged by their atoms' distances, and leave out bonds to metals.", "A label such as Cu1 counts that element's sites, in the structure's order.", "The formation energy is relative to fcc Cu, graphite, N₂ molecules, H₂ molecules and solid I₂.", "Our list of phases has no other structure of this formula, so none was compared.", "r²SCAN binds monovalent Cu in halides too weakly against divalent Cu and the metal, by 0.3 to 0.5 eV for each Cu atom in our tests against measurement. So it makes the real CuCl, CuBr and CuI unstable, and halides with less Cu too stable.", "r²SCAN+rVV10 puts Cu's and Ag's filled d levels too high, so such a compound's gap is typically 0.6 to 1.1 eV too narrow, and can close."], "structure": {"cell": {"a": 13.425, "b": 12.619, "c": 7.845, "beta": 124.62}, "sites": [["Cu", "4g", 0, 0.1355, 0], ["Cu", "4h", 0, 0.1899, 0.5], ["Cu", "4i", 0.206, 0, 0.8038], ["C", "4i", 0.2736, 0, 0.2866], ["C", "4i", 0.4579, 0, 0.7073], ["C", "8j", 0.088, 0.4046, 0.397], ["C", "8j", 0.1808, 0.4043, 0.6084], ["C", "8j", 0.2306, 0.3051, 0.7196], ["N", "8j", 0.1467, 0.3137, 0.0657], ["N", "8j", 0.1535, 0.2126, 0.1229], ["N", "8j", 0.1665, 0.2163, 0.6802], ["N", "8j", 0.2461, 0.144, 0.8162], ["H", "4i", 0.2029, 0, 0.1221], ["H", "4i", 0.4713, 0, 0.1283], ["H", "8j", 0.0529, 0.3307, 0.3121], ["I", "4i", 0.0222, 0, 0.2843]], "relaxed_in": "r²SCAN+rVV10", "before_relaxation": {"source": "a measured one from the Crystallography Open Database", "space_group": "C2/m", "cell": {"a": 13.696, "b": 12.695, "c": 8.021, "beta": 125.51}, "sites": [["Cu", "4g", 0, 0.1314, 0], ["Cu", "4h", 0, 0.189, 0.5], ["Cu", "4i", 0.2047, 0, 0.8006], ["C", "4i", 0.2743, 0, 0.288], ["C", "4i", 0.4557, 0, 0.7056], ["C", "8j", 0.0892, 0.4052, 0.3971], ["C", "8j", 0.181, 0.4049, 0.6084], ["C", "8j", 0.2303, 0.3052, 0.7189], ["N", "8j", 0.1464, 0.313, 0.0682], ["N", "8j", 0.1537, 0.2116, 0.126], ["N", "8j", 0.1673, 0.2177, 0.6813], ["N", "8j", 0.2471, 0.1457, 0.8169], ["H", "4i", 0.2139, 0, 0.1481], ["H", "4i", 0.4833, 0, 0.1548], ["H", "8j", 0.0588, 0.342, 0.3266], ["I", "4i", 0.0215, 0, 0.2856]]}}, "values": {"formation_energy_eV_per_atom": 0.134, "energy_above_hull_meV_per_atom": 272, "cohesive_energy_eV_per_atom": 5.0, "band_gap_eV": 1.95, "gap_is_direct": false, "least_direct_gap_eV": 1.96, "density_g_per_cm3": 3.22, "volume_Å3_per_atom": 11.39, "magnetic_order": "none", "formation_energy_with_spin_orbit_eV_per_atom": 0.135, "band_gap_with_spin_orbit_eV": 1.9, "least_direct_gap_with_spin_orbit_eV": 1.92, "covalent_groups_of_non_metals_per_formula_unit": {"C8H4N8": 1}, "dimensions_of_bonding": 3, "is_polar": false, "nearest_neighbours_Å": {"C–H": 1.08, "N–N": 1.3, "C–N": 1.34, "C–C": 1.39, "Cu–N": 1.87, "Cu–I": 2.69}, "neighbours": {"Cu1": "2 N at 1.97 Å (121° apart) and 2 I at 2.69 Å [CuN₂I₂ tetrahedron, angles 101 to 121°]", "Cu2": "2 N at 1.87 Å (160° apart) and 2 I at 3.04 Å [CuN₂I₂, with angles of 76, 96, 100 and 160°; 2 more N at 2.84 Å]", "Cu3": "2 N at 1.88 Å (150° apart) and 2 I at 2.73 and 3.36 Å [CuN₂I₂, with angles of 75, 93, 105 and 150°; 4 more N at 2.84 to 2.86 Å]", "C1, C2 and C3": "1 H at 1.08 to 1.09 Å and 2 C at 1.39 to 1.40 Å (C–C–C 120°)", "C4": "3 C (1 at 1.39, 1 at 1.40 and 1 at 1.45 Å)", "C5": "2 N at 1.34 and 1.35 Å and 1 C at 1.45 Å", "N1": "2 N at 1.30 and 1.34 Å (108° apart)", "N2 and N3": "1 N at 1.34 to 1.35 Å, 1 C at 1.34 to 1.35 Å (N–N–C 105 to 107°) and 1 Cu at 1.87 to 1.97 Å", "N4": "2 N at 1.30 and 1.35 Å (110° apart) and 1 Cu at 1.88 Å", "H1, H2 and H3": "1 C at 1.08 to 1.09 Å", "I": "6 Cu at 2.69 to 3.36 Å"}, "shortest_distances_of_other_pairs_Å": {"Cu–C": 2.93, "Cu–Cu": 3.4}, "lowest_mixture_of_other_formulas": [{"formula": "C", "share_of_atoms": 0.333}, {"formula": "N2", "space_group": "P4_2/mnm", "share_of_atoms": 0.292, "formation_energy_eV_per_atom": -0.047, "structure_is_from": "the Materials Project"}, {"formula": "NH4I", "space_group": "P4/nmm", "share_of_atoms": 0.25, "formation_energy_eV_per_atom": -0.499, "structure_is_from": "the Materials Project"}, {"formula": "Cu", "share_of_atoms": 0.125}], "energy_above_that_mixture_meV_per_atom": 272}, "measured": ["Measured at 100 K: a = 13.696 Å, b = 12.695 Å, c = 8.021 Å and β = 125.51° (Xiao et al., Dalton transactions, 2018; COD 7045542). The relaxed volume is 3.7% smaller. In the measured cell, the relaxed fractional coordinates put every atom but H within 0.06 Å of its measured place, and every H within 0.18 Å. A measured place of H is often rough, above all where it was found with X-rays, which hardly see H and put it too near the atom that it is bonded to.", "Measured: volume 11.96 Å³/atom (293 K, diffraction).", "Measured: volume 11.94 Å³/atom (220 K, diffraction).", "Measured: volume 11.85 Å³/atom (180 K, diffraction)."], "notes_on_the_results": {"notes": ["DFT reaches this structure both by itself and after a learned potential has taken the relaxation's first steps. No distortion of lower symmetry was looked for, except any that an order of spins or orbitals brings, so the crystal may be unstable against one.", "Through its 2 N and 2 I, Cu1 shares an edge with 1 Cu, and corners with 8 Cu (Cu–I–Cu 88 to 164°). Through their 2 N and 2 I, Cu2 and Cu3 each share edges with 3 Cu, and corners with 4 Cu (Cu–I–Cu 88 to 164°). That count leaves out C.", "No moments survive from a start with parallel spins.", "The band gap is indirect, from the zone-boundary point k = (0.5, 0.5, 0) to the zone-boundary point k = (0, 0, 0.5). The least direct gap lies at the zone-boundary point k = (0.5, 0.5, 0). Here k is in the reciprocal axes of the conventional cell."]}, "run_times": {"relaxation_and_ground_state": ["The learned potential PET-MAD, first guess at the structure, which DFT may not use (48 atoms): 19 s on 4 vCPUs (AMD EPYC).", "r²SCAN+rVV10 single point, 4 runs (48 atoms): from 9 s (16 k-points) to 17 s (75 k-points) on 16 vCPUs (AMD EPYC), summing to 56 s.", "r²SCAN+rVV10 relaxation, 2 runs (48 atoms): 18 s (16 k-points, 8 steps) and 38 s (18 k-points, 11 steps) on 16 vCPUs (AMD EPYC).", "r²SCAN+rVV10 single point with band energies, 3 runs (48 atoms, 18 k-points): from 12 s (bands at 15 k-points) to 27 s (bands at 61 k-points) on 16 vCPUs (AMD EPYC), summing to 60 s.", "r²SCAN+rVV10+SOC single point with band energies (48 atoms, 16 k-points, bands at 10 k-points): 34 s on 16 vCPUs (AMD EPYC).", "Together these used 56 vCPU-minutes."]}}